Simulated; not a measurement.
{"formula": "C7H6O3S", "space_group": "P2_1/c", "property": "Bader charges", "method": {"name": "r²SCAN+rVV10, with Bader's analysis of the density", "program": "our DFT code", "known_error": "In our tests on over 100 crystals, our DFT code's and VASP's mean charges of an element differed by 0.01 e in the median, and by about 0.3 e at most, in perchlorates, where our DFT code's match a calculation with all the electrons."}, "notes": ["Sites are numbered by element in the order of the structure's list, and are given only where an element's atoms differ by 0.05 e or more.", "A Bader charge is not an oxidation state: in a salt it's usually smaller, and in an alloy it also counts how the atoms share the space.", "Our own script averages the atoms' charges, and gives any maximum of the density on a bond between two like atoms of a non-metal or metalloid to those atoms.", "The remaining notes are on the crystal's structure and ground state.", "In a crystal of molecules, the gap in r²SCAN+rVV10 was typically 35 to 45% narrower than by G₀W₀ in our tests."], "caution": "The crystal's structure or ground state is in some doubt; see the notes after the results.", "values": {"mean_charges_e": {"C": 0.38, "H": 0.09, "O": -1.16, "S": 0.3}, "charges_of_unlike_sites_e": {"C1": -0.22, "C2": 0.6, "C3": 0.43, "C4": 0.61, "C5": -0.2, "C6": 0.41, "C7": 1.01, "H1": 0.14, "H2": 0.08, "H3": 0.09, "H4": 0.07, "H5": 0.11, "H6": 0.06, "O1": -1.15, "O2": -1.2, "O3": -1.15}, "mean_basin_volumes_Å3": {"C": 8.8, "H": 5.7, "O": 15.2, "S": 23.9}}, "structure": {"cell": {"a": 10.769, "b": 3.922, "c": 16.393, "beta": 106.84}, "sites": [["C", "4e", 0.0793, 0.1844, 0.1419], ["C", "4e", 0.1618, 0.1805, 0.6004], ["C", "4e", 0.2295, 0.5334, 0.9879], ["C", "4e", 0.2754, 0.0391, 0.6577], ["C", "4e", 0.2764, 0.0675, 0.7424], ["C", "4e", 0.3653, 0.4994, 0.0459], ["C", "4e", 0.3751, 0.5428, 0.3161], ["H", "4e", -0.0117, 0.4429, 0.6133], ["H", "4e", 0.196, 0.7963, 0.9867], ["H", "4e", 0.2266, 0.0494, 0.4241], ["H", "4e", 0.401, 0.2621, 0.5482], ["H", "4e", 0.4303, 0.6702, 0.0258], ["H", "4e", 0.4593, 0.6673, 0.3028], ["O", "4e", 0.1401, 0.1843, 0.5149], ["O", "4e", 0.3707, -0.0065, 0.8898], ["O", "4e", 0.3711, 0.6029, 0.1322], ["S", "4e", 0.1367, 0.2332, 0.25]], "relaxed_in": "r²SCAN+rVV10", "starting_structure": "a measured one from the Crystallography Open Database"}, "ground_state": {"method": "r²SCAN+rVV10", "program": "our DFT code", "energy_above_hull_meV_per_atom": 315, "magnetic_order": "none"}, "notes_on_the_results": {"notes": ["The remaining notes are on the crystal's structure and ground state.", "Its cell's b ends 10% shorter than in the measured structure from which it began. The calculation leaves out thermal and zero-point expansion."]}, "run_times": {"this_property": ["Our DFT code, r²SCAN+rVV10 single point with Bader charges (68 atoms, 60 k-points): 41 s on 16 vCPUs (Intel Xeon)."]}}